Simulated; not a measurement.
{"material": "amorphous Hf₈₉Al₁₁ oxide", "nominal_atomic_percent": {"Al": 3.74, "Hf": 30.22, "O": 66.04}, "how_its_cells_were_made": "The learned potential PET-MAD-S 1.6 cooled 6 melts of about 101 atoms (starting temperature 4000 to 4500 K) at 91 to 260 K/ps, with its pressure corrected to DFT's, to 45% of their starting temperature, and then to 300 K in a few ps. VASP, in r²SCAN+rVV10 without spin, then relaxed each glass's atoms and volume at 0 K. Springs kept the hot anions from pairing. So fast a quench leaves more disorder than a real glass has, and the composition may really crystallise or unmix.", "cell": "Number 2 of 6. One cell's values scatter about the glass's.", "atoms_in_the_cell": {"Al": 4, "Hf": 30, "O": 66}, "structure": {"method": "A learned potential's quench, last relaxed in r²SCAN+rVV10 by our DFT code.", "cubic_cell_side_angstrom": 10.494, "positions_angstrom": {"Al": [[2.03, 9.28, 7.33], [3.13, 8.82, 3.67], [4.9, 7.66, 6.13], [8.31, 5.99, 8.14]], "Hf": [[8.7, 9.01, 0.62], [4.68, 0.62, 6.09], [6.2, 9.08, 3.9], [9.69, 0.33, 8.63], [10.39, 3.57, 9.78], [1.17, 0.54, 1.06], [2.47, 5.22, 0.91], [9.1, 8.76, 5.75], [7.52, 1.78, 0.62], [5.28, 4.62, 2.18], [6.53, 2.49, 4.21], [5.48, 4.06, 9.36], [2.08, 1.85, 7.97], [4.66, 0.73, 9.61], [9.71, 3.53, 2.99], [7.8, 5.75, 4.88], [2.27, 3.98, 4.28], [0.64, 7.48, 9.98], [8.0, 5.54, 0.66], [10.4, 6.94, 2.81], [7.28, 1.84, 7.72], [9.16, 0.17, 3.19], [5.53, 8.17, 0.89], [6.85, 8.97, 8.29], [10.0, 3.57, 6.27], [1.54, 0.93, 4.46], [1.51, 6.82, 5.65], [3.66, 7.16, 8.89], [4.88, 4.57, 6.3], [4.16, 0.95, 2.33]], "O": [[7.89, 10.1, 4.56], [9.22, 1.92, 7.08], [7.57, 7.69, 4.56], [2.99, 10.03, 5.18], [3.39, 4.95, 2.77], [0.87, 0.19, 7.51], [8.75, 2.27, 9.45], [9.22, 3.81, 1.01], [4.48, 9.21, 2.36], [6.7, 1.46, 5.88], [6.26, 4.56, 4.05], [8.74, 5.5, 2.91], [1.37, 3.65, 0.54], [0.91, 4.93, 5.75], [6.0, 6.16, 5.93], [3.27, 5.36, 5.41], [4.06, 6.88, 0.36], [8.37, 10.04, 7.23], [9.18, 0.48, 1.05], [5.24, 2.67, 2.64], [9.92, 6.92, 4.86], [9.69, 8.83, 9.24], [2.1, 8.49, 8.97], [9.62, 8.81, 2.66], [1.34, 6.85, 1.32], [0.81, 4.83, 3.03], [7.1, 9.13, 2.0], [2.36, 2.08, 6.02], [4.22, 4.28, 0.42], [8.13, 7.56, 7.33], [7.69, 10.45, 9.68], [4.29, 5.22, 8.15], [0.65, 9.26, 0.62], [0.59, 8.31, 6.65], [2.77, 2.21, 3.34], [5.71, 9.28, 6.01], [3.11, 7.73, 6.75], [4.7, 2.77, 5.38], [2.27, 10.27, 2.8], [7.96, 1.94, 2.75], [6.74, 3.84, 0.83], [0.43, 2.78, 4.62], [7.21, 7.91, 10.12], [0.71, 1.46, 9.72], [4.54, 7.86, 4.37], [5.81, 0.37, 7.89], [3.35, 0.09, 7.76], [1.98, 5.97, 9.47], [5.7, 0.8, 0.95], [4.89, 9.19, 9.78], [5.37, 7.64, 7.9], [6.32, 3.59, 7.44], [9.4, 7.06, 0.91], [6.37, 6.33, 1.66], [8.52, 3.58, 4.67], [1.77, 7.63, 3.85], [0.25, 1.49, 2.66], [8.65, 5.05, 6.69], [9.62, 5.56, 9.34], [10.39, 10.27, 4.79], [5.34, 0.53, 4.01], [7.06, 5.4, 9.29], [3.83, 2.47, 8.73], [3.11, 0.85, 0.51], [0.75, 3.43, 7.95], [6.21, 2.17, 9.53]]}}, "density": {"method": "The volume that VASP's r²SCAN+rVV10 gave after the learned potential's quench.", "known_error": "It was 4% from the measured density (root mean square) in 45 oxide glasses and dense films.", "g_per_cm3": 9.37}, "thermal_conductivity": {"method": "Calculated by the harmonic theory of Allen and Feldman, in r²SCAN+rVV10 without spin, by our plane-wave PAW DFT code. That relaxed the cell's atoms again at its volume, to 0.003 eV/Å, and found its force constants by perturbation theory, at 500 eV and Γ. They were interpolated to 4×4×4 wavevectors, with the long-ranged forces of the Born charges. A mode's diffusivity sums its couplings to the others by the heat flux, and we gave that sum's delta function a Gaussian's standard deviation of 1.2 meV, which is four spacings of the lower half of the modes. The modes have Bose–Einstein statistics, and the structure is frozen at every temperature. Anharmonicity, the long free paths of sound waves, any electrons' heat and a film's interfaces are left out.", "known_error": "It usually reads low, and it failed its check on films. For about 55 bulk oxide glasses at room temperature, it gave a median 0.8 of the measured value, and 0.65 to 1.1 for eight in ten. About a quarter of those were measured as diffusivities, which we multiplied by our own heat capacities. For 19 oxide and nitride films the median was 0.8 too, but that range was 0.5 to 1.6, and it predicted the changes between one laboratory's films no better than assuming none. In–Zn and In–Ga–Zn oxides read 0.45 to 0.75, and no oxide of Hf or Zr could be checked. Other temperatures are nearly unchecked, and the cold values can be much lower still, as Si₃N₄'s was at 100 K.", "cautions": ["Some of these results are doubtful; see the notes after them."], "at_300_k_w_per_m_k": 0.911, "along_x_y_and_z_at_300_k_w_per_m_k": [0.888, 0.849, 0.996], "by_temperature_w_per_m_k": {"100 K": 0.42, "150 K": 0.594, "200 K": 0.733, "250 K": 0.836, "300 K": 0.911, "400 K": 1.0, "500 K": 1.06, "600 K": 1.09}, "notes_on_the_results": {"cautions": ["In this cell, some interpolated modes away from Γ are imaginary, and are left out."]}}, "dielectric_response": {"method": "Perturbation theory in r²SCAN+rVV10 by our DFT code, on a shifted 2×2×2 mesh, with the ions' part from the harmonic modes at Γ. One soft mode can dominate that part in a cell.", "known_error": "These weren't themselves checked against measurements. In 356 oxide cells both constants were a median 2% above those of a method in VASP, whose static constant erred by about 25% against measured oxides. That one was 1.6 to 1.8 times too high for five of nine films with much La or Zr, and only 0.4 to 0.6 of the four highest measured constants, those of Nb₂O₅, SrTa₂O₆, LaLuO₃ and a bismuth borate.", "electronic_dielectric_constant": 4.41, "static_dielectric_constant": 21.1, "mean_born_charges_e": {"Al": 3.17, "Hf": 4.99, "O": -2.46}}, "notes_on_the_results": {"remarks": ["1 of the 6 melts showed Bragg peaks at first, and ended amorphous only when cooled again, faster."]}, "run_times": ["r²SCAN+rVV10 relaxation, perturbation theory with a field and Allen–Feldman sums in our DFT code (100 atoms): 765 s on 16 vCPUs (AMD EPYC)."]}